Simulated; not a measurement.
{"material": "amorphous Ge₃₇Te₃₀S₁₉Se₁₄", "family": "selector and phase-change alloys", "design": {"base": "Ge", "second": "S", "second_percent": 19, "third": "Se", "third_percent": 14, "fourth": "Te", "fourth_percent": 30}, "nominal_atomic_percent": {"Ge": 37.0, "S": 19.0, "Se": 14.0, "Te": 30.0}, "method": "One cell of this glass, which learned potentials quenched from the melt and DFT then relaxed. One cell's values scatter about the glass's. The melts were cooled under a load, which was chosen to bring six trial glasses near their measured densities. So fast a quench leaves more disorder than a real glass has, and the composition may really crystallise or unmix. VASP then calculated the cells in r²SCAN+rVV10 at one k-point, without spin. A cell counts as relaxed if no force is over 0.15 eV/Å. A learned potential proposes how the ions follow a strain or a field, and directions in which it slides are pinned. That can leave one cell's modulus a fifth too high. The moduli are Voigt's averages, an upper bound. Neighbours are counted within 0.4 Å of the sum of their covalent radii but not across four-membered rings, and their means are over the atoms. The mean bond length averages each kind of bond's median. The formation energy is from the elements' crystals and molecules, whose runs had their own cutoff and k-meshes, with no correction. The electrons' responses are plain r²SCAN's. The spectrum is of independent electrons on a finer mesh, with the empty bands raised by HSE06's shift. Tauc's line is fitted where α is 100,000 to 400,000 per cm. The index is at 1550 nm, from that spectrum alone. The index leaves out the defects' absorption, below the Tauc gap or under 0.25 eV in r²SCAN. A nearly gapless cell's index can be a fifth from the others'.", "check_against_measurements": {"summary": "Against measurements on chalcogenide films and glasses, this method's mean error, and its root-mean-square error in a change, were: density 3% low and 4% (32 cases, and 1 with no value); Young's modulus 14% low and 20% (32 cases); index 7% high and 11% (18 cases); dielectric constant κ 4% high and 24% (8 cases, and 2 with no value); Tauc gap 22% low and 29% (27 cases). Over amorphous materials of all sorts, they were 1% high and 2% for 50 bond lengths, and 1% high and 13% for 53 coordination numbers. Between like materials the Tauc gap did no better than predicting no change. There were too few cases to judge dielectric constant κ. No formation energy or thermal conductivity was compared.", "properties": {"density": {"bar": "met", "least_change_taken_as_resolved": "10%"}, "Young's modulus": {"bar": "missed, with an error in a change of 20%, against a bar of 13% and 44% for predicting no change", "least_change_taken_as_resolved": "22%"}, "refractive index": {"bar": "missed, with an error in a change of 11%, against a bar of 3.5% and 22% for predicting no change", "least_change_taken_as_resolved": "13%"}, "mean bond length": {"bar": "missed, with an error in a change of 2.7% among films, against a bar of 2% and 22% for predicting no change", "least_change_taken_as_resolved": "4%"}, "mean coordination number": {"bar": "missed, with an error in a change of 13% (15% among films), against a bar of 10% and 69% for predicting no change", "least_change_taken_as_resolved": "17%"}}, "failed": {"Tauc gap, between like materials": "an error in a change of 29%, against a bar of 9% and 24% for predicting no change"}}, "atoms_in_the_cell": {"Ge": 37, "S": 19, "Se": 14, "Te": 30}, "density_g_per_cm3": 4.579, "youngs_modulus_gpa": 26.056, "mean_coordination": 2.74, "mean_bond_length_angstrom": 2.472, "formation_energy_ev_per_atom": -0.098, "static_dielectric_constant": 15.188, "refractive_index": 3.258, "tauc_gap_ev": 0.992, "bulk_modulus_gpa": 18.416, "shear_modulus_gpa": 10.306, "electronic_dielectric_constant": 9.645, "hse06_gap_between_levels_at_gamma_ev": 1.112, "failures": [], "structure_from_the_learned_potential": {"cubic_cell_side_angstrom": 14.331, "positions_angstrom": {"Ge": [[10.344, 1.457, 8.174], [8.49, 10.749, 3.4], [7.158, 5.268, 9.362], [8.174, 5.939, 6.344], [7.356, 1.013, 14.311], [13.792, 14.223, 0.059], [5.094, 6.256, 4.896], [13.321, 12.184, 3.204], [13.597, 0.441, 10.03], [4.586, 7.613, 7.976], [9.195, 2.714, 5.387], [3.512, 0.823, 8.097], [10.557, 12.684, 9.596], [0.544, 6.793, 13.638], [2.356, 12.887, 4.758], [9.026, 3.886, 12.624], [1.243, 1.619, 8.952], [3.456, 4.202, 8.847], [13.331, 13.31, 12.04], [10.64, 2.646, 1.422], [6.746, 9.325, 6.209], [2.897, 0.525, 0.951], [13.754, 9.258, 12.227], [11.101, 9.132, 9.948], [3.089, 5.387, 1.763], [14.238, 3.398, 0.971], [9.429, 12.524, 1.799], [0.103, 6.987, 4.357], [8.497, 6.879, 10.851], [2.438, 11.689, 1.428], [11.417, 8.93, 4.304], [3.524, 11.136, 7.943], [0.448, 4.519, 6.923], [12.935, 7.614, 7.39], [6.969, 2.801, 4.157], [5.339, 3.51, 13.619], [6.368, 10.267, 0.691]], "S": [[7.154, 7.571, 4.797], [1.118, 12.508, 14.182], [12.662, 2.497, 2.354], [0.362, 2.272, 6.961], [6.367, 4.437, 5.846], [9.684, 10.67, 9.126], [12.783, 7.726, 3.041], [2.603, 5.165, 6.984], [0.081, 7.231, 11.484], [7.627, 3.519, 0.027], [6.312, 10.529, 2.896], [3.89, 13.13, 2.226], [13.073, 9.258, 8.894], [1.783, 3.48, 10.138], [6.762, 8.579, 8.288], [4.912, 2.558, 8.562], [0.355, 8.261, 6.16], [13.924, 4.889, 4.887], [10.187, 7.199, 9.372]], "Se": [[8.808, 14.142, 8.981], [10.803, 7.849, 6.322], [4.711, 5.896, 10.026], [0.212, 9.014, 0.118], [13.263, 5.509, 8.457], [10.967, 13.019, 11.891], [8.447, 10.957, 5.771], [10.192, 4.881, 4.725], [9.799, 6.074, 12.743], [11.369, 9.313, 12.288], [9.667, 8.802, 2.701], [7.891, 3.245, 10.684], [8.949, 3.305, 7.692], [13.292, 5.532, 0.568]], "Te": [[3.449, 14.305, 12.559], [11.95, 2.44, 9.988], [11.848, 11.777, 1.049], [1.942, 3.237, 2.649], [3.562, 1.127, 5.479], [3.247, 9.224, 9.638], [11.904, 11.331, 5.174], [12.68, 13.189, 8.167], [6.228, 0.45, 5.382], [4.421, 11.822, 11.726], [7.358, 8.008, 14.216], [1.034, 10.543, 3.299], [5.789, 1.395, 11.852], [2.895, 5.769, 13.54], [9.11, 0.738, 2.535], [7.779, 9.231, 11.752], [4.371, 10.245, 5.649], [7.813, 12.244, 14.039], [3.86, 10.072, 14.188], [1.327, 12.241, 7.263], [0.623, 2.14, 13.184], [10.937, 2.253, 13.216], [5.055, 13.108, 8.964], [9.411, 4.834, 2.303], [2.31, 7.467, 3.09], [0.348, 11.323, 10.966], [11.092, 0.961, 5.762], [5.585, 5.657, 2.244], [0.196, 0.022, 3.877], [5.201, 1.834, 1.423]]}}, "structure_relaxed_by_dft": {"cubic_cell_side_angstrom": 14.397, "positions_angstrom": {"Ge": [[10.282, 1.531, 8.281], [8.489, 10.78, 3.377], [7.266, 5.275, 9.412], [8.259, 5.81, 6.507], [7.456, 1.044, 14.176], [13.913, 14.27, 0.08], [5.162, 6.314, 4.975], [13.385, 12.291, 3.268], [13.653, 0.539, 10.103], [4.722, 7.623, 8.068], [9.122, 2.547, 5.333], [3.484, 0.815, 8.147], [10.665, 12.783, 9.672], [0.536, 6.824, 13.72], [2.309, 12.87, 4.787], [9.145, 3.961, 12.701], [1.254, 1.671, 9.021], [3.486, 4.239, 8.941], [13.428, 13.414, 12.103], [10.715, 2.709, 1.487], [6.824, 9.307, 6.219], [2.922, 0.591, 0.921], [13.788, 9.297, 12.284], [11.162, 9.218, 9.984], [3.091, 5.403, 1.823], [14.314, 3.357, 1.013], [9.442, 12.594, 1.852], [0.117, 7.036, 4.37], [8.58, 6.904, 10.894], [2.472, 11.788, 1.383], [11.466, 8.979, 4.269], [3.564, 11.076, 7.94], [0.47, 4.612, 6.972], [12.937, 7.676, 7.389], [6.861, 2.866, 4.139], [5.399, 3.642, 13.733], [6.405, 10.312, 0.64]], "S": [[7.283, 7.529, 4.891], [1.195, 12.595, 14.158], [12.753, 2.407, 2.391], [0.415, 2.366, 7.012], [6.347, 4.46, 5.948], [9.794, 10.789, 9.139], [12.869, 7.777, 3.037], [2.606, 5.344, 7.162], [0.032, 7.248, 11.559], [7.731, 3.543, 0.009], [6.321, 10.516, 2.853], [3.887, 13.24, 2.237], [13.154, 9.278, 8.946], [1.824, 3.495, 10.241], [6.855, 8.735, 8.357], [4.892, 2.578, 8.487], [0.328, 8.302, 6.192], [14.103, 4.907, 4.875], [10.214, 7.306, 9.367]], "Se": [[8.862, 14.202, 9.123], [10.819, 7.912, 6.287], [4.822, 5.843, 10.173], [0.157, 9.045, 0.123], [13.199, 5.525, 8.393], [11.06, 13.124, 11.972], [8.42, 11.027, 5.748], [10.21, 4.742, 4.863], [9.934, 6.145, 12.758], [11.398, 9.39, 12.329], [9.701, 8.841, 2.666], [8.041, 3.298, 10.743], [8.586, 3.046, 7.644], [13.442, 5.538, 0.713]], "Te": [[3.444, 0.073, 12.456], [11.952, 2.533, 10.065], [11.884, 11.929, 1.112], [2.008, 3.168, 2.64], [3.538, 1.03, 5.495], [3.302, 9.235, 9.718], [11.982, 11.333, 5.217], [12.751, 13.362, 8.217], [6.205, 0.413, 5.257], [4.372, 11.963, 11.602], [7.246, 7.989, 14.232], [0.975, 10.587, 3.183], [5.744, 1.568, 11.842], [2.908, 5.819, 13.642], [9.126, 0.741, 2.554], [7.611, 9.181, 11.73], [4.353, 9.998, 5.693], [7.948, 12.201, 14.074], [3.897, 10.178, 14.198], [1.362, 12.173, 7.297], [0.63, 2.15, 13.246], [11.104, 2.384, 13.321], [5.085, 13.116, 8.929], [9.52, 4.905, 2.41], [2.352, 7.513, 3.143], [0.308, 11.361, 10.983], [11.127, 0.938, 5.923], [5.593, 5.677, 2.31], [0.163, 0.04, 4.105], [5.335, 1.801, 1.335]]}}, "run_times": ["melt and quench on a learned NEP in LAMMPS, and an anneal on PET-MAD-S 1.6, 6 runs (100 atoms): 818 to 1,587 s each on 4 vCPUs (AMD EPYC, Intel Xeon).", "r²SCAN+rVV10 relaxation in VASP, 6 runs (100 atoms): 621 to 2,519 s each on 16 vCPUs (AMD EPYC, Intel Xeon).", "r²SCAN response to a field in VASP, 4 runs (100 atoms): 3,131 to 3,738 s each on 16 vCPUs (AMD EPYC).", "r²SCAN+rVV10 force constants in VASP, 4 runs (100 atoms): 487 to 947 s each on 16 vCPUs (AMD EPYC, Intel Xeon).", "r²SCAN+rVV10 elastic constants in VASP, 6 runs (100 atoms): 901 to 1,312 s each on 16 vCPUs (AMD EPYC).", "HSE06 levels in VASP, 4 runs (100 atoms): 191 to 265 s each on 16 vCPUs (AMD EPYC, Intel Xeon).", "r²SCAN optical spectrum in VASP, 4 runs (100 atoms): 448 to 1,110 s each on 16 vCPUs (AMD EPYC, Intel Xeon)."]}